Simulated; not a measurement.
{"formula": "Hf3Fe4As4", "space_group": "Pm", "property": "Bader charges", "method": {"name": "r²SCAN, with Bader's analysis of the density", "program": "our DFT code", "known_error": "In our tests on over 100 crystals, our DFT code's and VASP's mean charges of an element differed by 0.01 e in the median, and by about 0.3 e at most, in perchlorates, where our DFT code's match a calculation with all the electrons."}, "notes": ["Sites are numbered by element in the order of the structure's list, and are given only where an element's atoms differ by 0.05 e or more.", "A Bader charge is not an oxidation state: in a salt it's usually smaller, and in an alloy it also counts how the atoms share the space.", "Our own script averages the atoms' charges, and gives any maximum of the density on a bond between two like atoms of a non-metal or metalloid to those atoms.", "Electrons between the atoms, as in an electride, count as an atom's unless the density has a maximum there.", "The values leave out spin–orbit coupling.", "The remaining notes are on the crystal's structure and ground state.", "r²SCAN puts the magnetic metals Cr, Fe and Co too low in energy beside many of their compounds, so one that has been made can seem unstable, most of all where that element is among its competing phases.", "r²SCAN can give a metal moments that are too large, or that the real one lacks, and can choose the wrong order."], "structure": {"cell": {"a": 6.488, "b": 3.683, "c": 7.586, "beta": 89.62}, "sites": [["Hf", "1a", 0, 0, 0], ["Hf", "1a", 0.4916, 0, 0.8425], ["Hf", "1b", 0.5882, 0.5, 0.4961], ["Fe", "1a", 0.4415, 0, 0.229], ["Fe", "1a", 0.9173, 0, 0.6184], ["Fe", "1b", 0.1797, 0.5, 0.7218], ["Fe", "1b", 0.6716, 0.5, 0.1248], ["As", "1a", 0.2787, 0, 0.5209], ["As", "1a", 0.8203, 0, 0.3094], ["As", "1b", 0.2921, 0.5, 0.0542], ["As", "1b", 0.7972, 0.5, 0.81]], "relaxed_in": "r²SCAN", "starting_structure": "a calculated one from the Open Quantum Materials Database"}, "values": {"mean_charges_e": {"Hf": 1.54, "Fe": 0.12, "As": -1.28}, "charges_of_unlike_sites_e": {"Hf1": 1.58, "Hf2": 1.48, "Hf3": 1.55, "Fe1": 0.17, "Fe2": 0.17, "Fe3": 0.08, "Fe4": 0.07, "As1": -1.14, "As2": -1.06, "As3": -1.33, "As4": -1.56}, "mean_basin_volumes_Å3": {"Hf": 14.0, "Fe": 13.0, "As": 21.8}}, "ground_state": {"method": "r²SCAN", "program": "our DFT code", "energy_above_hull_meV_per_atom": 73, "magnetic_order": "antiferromagnetic"}, "run_times": {"this_property": ["Our DFT code, r²SCAN single point with Bader charges (22 atoms, 256 k-points, spin-polarised): 6.1 min on 16 vCPUs (AMD EPYC)."]}}